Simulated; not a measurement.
{"fragment": "MoOI2", "formula": "MoOI2", "face": "Mo(321)", "about": "Part of a network of reactions for the thermal atomic layer deposition of Mo on itself. The slab was cut from the crystal at rev-vdW-DF2's lattice (a = 3.149 Å), and is 8.2 Å thick, with its lowest 45% of atoms held. It has narrow (110) terraces, between close-packed steps. In rev-vdW-DF2's tests of this slab with Cl, CO and an adatom, a finer k-mesh than the energies' moved an energy of adsorption by up to 0.02 eV (0.9%), a wider cell (where the site was the same) by 0.010 eV (0.5%), and more held layers by 0.007 eV (0.4%), where the percentages are of those energies' mean size.", "method": "Plane-wave PAW DFT. rev-vdW-DF2 made the structures and vibrations, from starts that learned potentials proposed, and r²SCAN+rVV10, optB88-vdW and RPBE are single points on those structures. optB88-vdW is close kin to rev-vdW-DF2, so their agreement shows little, and RPBE has no dispersion, so it binds large fragments too weakly. A star marks what is adsorbed. Each fragment is alone in its cell on a clean face, where a film that grows is crowded and rough. Energies are electronic, with no zero-point energy unless they say so. The slab is Mo66, with its lowest 30 atoms held, in a cell of 1.11 nm² by 25 Å, with a dipole correction. Its k-mesh is 2×2 shifted for structures and 3×3 for energies, which are extrapolated from a Gaussian smearing of 0.2 eV. Each energy had a search for lower electronic states. rev-vdW-DF2's also tested for a magnet, and the other methods have spin only where it found one. Free molecules and solids were relaxed in rev-vdW-DF2 too, in cells and meshes of their own, and each method has one cutoff for them and the slab. Atoms count as bonded within 1.22 times the sum of their covalent radii plus 0.1 Å, and hollows of different stacking aren't told apart. Wavenumbers are with the slab held still, so by the reduced mass the stretch of a bond to one of its atoms is too low, by up to about half where that atom is much the lighter.", "search": "The learned potential PET-MAD relaxed 112 starts, which were made by docking it at random sites. It then tried 64 changes to the lowest. Another learned potential relaxed 144 more starts. DFT relaxed 5 of the proposed structures.", "known_errors": ["Against 9 binding energies of H, O and small molecules on Ru, Rh and Ir, derived from measurements, the mean absolute error was 0.33 eV (29% of the mean size) in rev-vdW-DF2, 0.49 (43%) in r²SCAN+rVV10, 0.33 (29%) in optB88-vdW and 0.29 (25%) in RPBE. In rev-vdW-DF2, all of them were too strong. RPBE's error is mostly that of NH₃ and two alkanes, which it binds too weakly or not at all. In rev-vdW-DF2, 7 differences between them of over 0.2 eV (0.61 on average) were 25% off, and 100% had the right sign. So rev-vdW-DF2 missed our pass mark (0.2 eV and 25%, with differences under 50% off and 85% right in sign). Trends between faces are barely tested. No measured case had a halogen, a precursor or a large ligand, or was on Mo or a compound.", "In all 26 whole reactions that were checked against tabulated enthalpies (of metal halides, carbonyls and RuO₄), all four methods put the way from the gaseous precursor to the film too far uphill, by a mean 1.6 to 1.9 eV a molecule (47% to 57% of the mean size). Their spread doesn't show this error, and how it's shared among the steps is unknown.", "A random 75 early fragments were searched again, about three times as hard and from another seed. In rev-vdW-DF2 that found a state over 0.1 eV lower (3% of a mean formation energy) in 6 of them, by at most 0.8 eV. The larger ones among them had had about 50 to 65 starts on PET-MAD, where later ones have 112."], "first_starts_that_became_something_else_on_PET-MAD": {"MoOI* + I*": 54, "MoO* + 2 I*": 5, "MoI* + I* + O*": 2, "MoI2* + O*": 1}, "adsorption_energy_eV": {"reaction": "MoOI2(g) → MoOI2*", "unpaired_electrons_in_the_gas": 2, "rev-vdW-DF2": -7.45, "r²SCAN+rVV10": -7.83, "optB88-vdW": -7.25, "RPBE": -5.48, "range": "2.35 eV, 34% of their mean size (0.58 eV without RPBE)", "signs": "agree"}, "formation_energy_eV": {"reaction": "Mo(solid) + 2 HI(g) + H2O(g) → MoOI2* + 2 H2(g)", "rev-vdW-DF2": -6.5, "r²SCAN+rVV10": -7.03, "optB88-vdW": -6.59, "RPBE": -5.05, "range": "1.98 eV, 31% of their mean size (0.53 eV without RPBE)", "signs": "agree"}, "desorption": {"about": "Whole, by detailed balance with an ideal gas, assuming that every collision sticks with no barrier, on 15 sites a nm². It may react sooner. The adsorbate's atoms vibrate harmonically on a rigid slab, with imaginary modes and those under 50 cm⁻¹ raised to that, which understates the entropy of what is loosely bound.", "°C": [200, 300, 400], "rev-vdW-DF2_zero_point_change_on_adsorbing_eV": 0.01, "free_energy_of_adsorption_at_10_Pa_eV": {"rev-vdW-DF2": [-5.95, -5.65, -5.35], "r²SCAN+rVV10": [-6.33, -6.03, -5.73], "optB88-vdW": [-5.74, -5.44, -5.14], "RPBE": [-3.98, -3.67, -3.38]}, "log10_rate_constant_per_s": {"rev-vdW-DF2": [-59.8, -46.1, -36.5], "r²SCAN+rVV10": [-63.8, -49.4, -39.4], "optB88-vdW": [-57.5, -44.3, -35.0], "RPBE": [-38.7, -28.7, -21.7], "range": [25.1, 20.7, 17.7], "range_without_RPBE": [6.3, 5.1, 4.4]}}, "in_rev-vdW-DF2": {"bonded": "Mo to 6 Mo; I to 3 Mo (×2); O to 2 Mo", "bonds_to_the_slab_Å": {"Mo1–Mo(s)": [2.43, 2.6, 2.77, 2.86, 3.01, 3.06], "I2–Mo(s)": [2.86, 2.9, 2.93], "I3–Mo(s)": [2.84, 2.95, 3.01], "O4–Mo(s)": [2.02, 2.08]}, "own_bonds_Å": {"Mo1–I2": 3.34, "Mo1–O4": 2.05}, "bader_charge_e": -1.52, "bader_charges_e": {"Mo1": 0.41, "I2": -0.4, "I3": -0.44, "O4": -1.09}, "work_function_eV": {"clean": 4.45, "with_it": 4.35}, "d_band_centre_of_the_bonded_atoms_when_clean_eV": -0.18, "largest_move_of_a_slab_atom_Å": 0.14, "wavenumbers_cm-1": "38 45 50 71 91 110 112 129 183 291 368 495", "poses_and_their_eV_above_it_on_the_structures_mesh": [["Mo to 6 Mo; I to 3 Mo (×2); O to 2 Mo", 0.0], ["Mo to 6 Mo; I to 3 Mo; I to 4 Mo; O to 2 Mo", 0.18], ["Mo to 6 Mo; I to 2 Mo (×2); O to 3 Mo", 0.26]], "structure_Å": "Mo1 0.00 0.00 0.74; I2 3.16 -0.23 1.80; I3 0.85 3.07 2.13; O4 -1.53 -1.15 1.47; Mo(s) -0.93 0.13 -1.50; Mo(s) 1.09 -1.76 -1.45; Mo(s) 0.02 2.50 -0.64; Mo(s) 2.06 0.65 -0.73; Mo(s) -0.89 -2.54 0.06; Mo(s) -2.93 -0.64 0.12; Mo(s) 4.09 -1.26 -0.70; Mo(s) 5.03 1.16 0.02; Mo(s) 0.99 4.98 0.03; Mo(s) 3.00 3.08 0.03"}, "doubts": ["Some of these results are doubtful; see the notes after them."], "notes_on_the_results": {"doubts": ["It is 0.18 eV higher in rev-vdW-DF2 in the lowest pose found with no bond past the usual limit.", "In DFT 1 of its 5 starts didn't stay whole, and the lowest of those became MoOI* + I*, so this minimum may be a high and short-lived one, whose energy is no guide to how strongly the face binds it."]}, "run_times": ["a search for a fragment's poses with the learned potential PET-MAD (70 atoms): 458 s on 16 vCPUs (Intel Xeon).", "relaxations with a learned potential, and not DFT (70 atoms): 18 s on one shared H100.", "rev-vdW-DF2 relaxation of a slab, 6 runs (66 to 70 atoms): 29 to 178 s each on 16 vCPUs (AMD EPYC, Intel Xeon).", "rev-vdW-DF2 single point on a slab, with a search for lower electronic states, 3 runs (66 to 70 atoms): 16 to 361 s each on 16 vCPUs (AMD EPYC).", "r²SCAN+rVV10 single point on a slab, with a search for lower electronic states, 2 runs (66 to 70 atoms): 117 to 162 s each on 16 vCPUs (AMD EPYC).", "optB88-vdW single point on a slab, with a search for lower electronic states, 2 runs (66 to 70 atoms): 36 to 85 s each on 16 vCPUs (AMD EPYC, Intel Xeon).", "RPBE single point on a slab, with a search for lower electronic states, 2 runs (66 to 70 atoms): 34 to 167 s each on 16 vCPUs (AMD EPYC, Intel Xeon).", "rev-vdW-DF2 force constants of an adsorbate by finite differences in the DFT code (70 atoms): 582 s on 16 vCPUs (Intel Xeon)."]}